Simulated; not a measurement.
{"formula": "PdCr2O6", "space_group": "Pnnm", "property": "magnetic ground state among collinear orders", "method": {"name": "r²SCAN+U (U = 1 eV on Cr)", "program": "dft", "known_error": "On oxides and halides with a U in our tests, it told rightly whether a magnet has a net moment or is an antiferromagnet in 158 of 184, missed measured ordered moments by 0.3 μB on average, and gave an order to 10 of 11 that really have none. Its competing phases and elements may have used one too. Put on one zero, their energies agreed within 0.13 meV per atom in nine of ten, but about one magnetic run in fifty ended in another state."}, "notes": ["The moments are spins alone, and a site's is that within a sphere whose radius is about 0.4 of its atom's shortest bond.", "A label such as O2 counts that element's sites, in the structure's order."], "caution": "Some of these results are doubtful; see the notes after them.", "structure": {"cell": {"a": 4.496, "b": 5.086, "c": 8.097}, "sites": [["Pd", "2a", 0, 0, 0], ["Cr", "4f", 0, 0.5, 0.1884], ["O", "4g", 0.1988, 0.3447, 0], ["O", "8h", 0.2382, 0.8257, 0.1751]], "relaxed_in": "r²SCAN+U (U = 1 eV on Cr)", "starting_structure": "a calculated one from the Alexandria database"}, "values": {"magnetic_order": "antiferromagnetic", "kind_of_order_is_decided_in_this_method": true, "net_moment_μB_per_formula_unit": 0.0, "site_moments_μB": {"Cr": [1.75, -1.75], "O2": [0.11, -0.11]}, "list_of_orders": [{"order": "the ground state's order (spins opposed in all of the Cr–Cr pairs at 3.04 Å, none at 3.54 Å, all at 5.06 Å and none at 5.09 Å)", "energy_meV_per_magnetic_atom": -1.1}, {"order": "parallel spins", "energy_meV_per_magnetic_atom": 0}, {"order": "spins opposed in none of the Cr–Cr pairs at 3.04 Å, 1/4 at 3.54 Å, none at 5.06 Å and half at 5.09 Å", "energy_meV_per_magnetic_atom": 7.9}, {"order": "spins opposed in none of the Cr–Cr pairs at 3.04 Å, half at 3.54 Å, all at 5.06 Å and all at 5.09 Å", "energy_meV_per_magnetic_atom": 8.9}]}, "ground_state": {"method": "r²SCAN+U", "program": "dft", "energy_above_hull_meV_per_atom": 54}, "notes_on_the_results": {"notes": ["By their coarse meshes of k-points, the list's energies can be several meV off.", "Spins are opposed in all of the Cr–Cr pairs at 3.05 Å and in none at 3.54 Å. The spins form alternating (111) layers, 1.6 Å apart.", "This is the lowest state found from 23 collinear starts. The list's distances and energies, per Cr, are from rougher runs with fewer k-points, on the structure relaxed from parallel spins. With the two compared states relaxed and with the full k-points, this state lies 2.5 meV per Cr below parallel spins. The list leaves out further states, from +16.3 up.", "The electrons with a U may settle in several states, and this is the lowest that a search found in this cell.", "In our tests on oxides of tetravalent or pentavalent Cr, so narrow a gap in r²SCAN with a U was typically a quarter of HSE06's. So it may be several times too narrow, though the only one that we could set against measurement was too wide."]}}